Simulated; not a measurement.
{"formula": "YPtSn2", "space_group": "P4/nmm", "property": "plasma frequency and Fermi velocity", "method": {"name": "r²SCAN", "program": "The DFT code and BoltzTraP2 26.3.1", "known_error": "In our tests on 28 metals, its plasma frequencies missed the measured ones by 13% in the median and were mostly too high, most of all in the magnets Fe and FeSn, at 1.7 and 2.6 times the measured."}, "notes": ["BoltzTraP2 interpolated the bands from 276 irreducible k-points. The sums over the Fermi surface are at 300 K, without spin–orbit coupling. The plasma frequency is Drude's, unscreened. All electrons are taken to have one mean free path λ, which isn't calculated. Correlations that make electrons heavier are left out.", "The remaining notes are on the crystal's structure and ground state.", "r²SCAN puts grey tin, the reference for Sn, about 0.1 eV per atom too far below white tin, the metal (against the real difference in Mehl et al., arXiv:2010.07168). So a metal's formation energy can be about 0.1 eV too high for each Sn atom, as our fit to measured intermetallics also finds, with a wide scatter. That changes its energy above the hull only where elemental Sn is a competing phase."], "caution": "The crystal's structure or ground state is in some doubt; see the notes after the results.", "structure": {"origin_choice": 2, "cell": {"a": 4.356, "c": 9.89}, "sites": [["Y", "2c", 0.25, 0.25, 0.2558], ["Pt", "2c", 0.25, 0.25, 0.8251], ["Sn", "2a", 0.75, 0.25, 0], ["Sn", "2c", 0.25, 0.25, 0.5593]], "relaxed_in": "r²SCAN", "starting_structure": "a calculated one from the Alexandria database"}, "values": {"plasma_frequency_eV": 4.78, "rms_fermi_velocity_1e5_m_per_s": 8.58, "resistivity_times_mean_free_path_1e-16_ohm_m2": 19.5, "lowest_plasma_frequency_eV": 1.02, "highest_plasma_frequency_eV": 5.81, "resistivity_times_mean_free_path_along_best_axis_1e-16_ohm_m2": 13.2, "resistivity_times_mean_free_path_along_worst_axis_1e-16_ohm_m2": 393}, "ground_state": {"method": "r²SCAN", "program": "dft", "energy_above_hull_meV_per_atom": 85, "magnetic_order": "none"}, "notes_on_the_results": {"notes": ["The plasma frequency is 5.81 eV in the ab plane and 1.02 along c, with a root mean square of 4.78. On their own k-mesh, these sums have 0.28 states per eV and atom at the Fermi level.", "The resistivity times λ is 13.2 × 10⁻¹⁶ Ω m² in the ab plane and 393 along c, with a harmonic mean of 19.5.", "The remaining notes are on the crystal's structure and ground state.", "Another structure of this formula, one built by analogy with a form of YPtGe₂, in space group Immm, lies 8 meV per atom below the crystal."]}, "run_times": {"this_property": ["r²SCAN single point with band energies, 2 runs (8 atoms, 256 k-points): 18 s (bands at 50 k-points) and 24 s (bands at 126 k-points) on 4 vCPUs (Intel Xeon).", "r²SCAN single point with band energies, 3 runs (8 atoms, 256 k-points): from 9 s to 18 s (both of those: bands at 320 k-points) on 16 vCPUs (Intel Xeon), summing to 37 s.", "BoltzTraP2, band interpolation and Boltzmann transport, 3 runs (8 atoms, 3 bands): from 3 s (50 irreducible k-points) to 3 s (276 irreducible k-points) on 4 vCPUs (AMD EPYC), summing to 9 s.", "Together these used 13 vCPU-minutes."]}}